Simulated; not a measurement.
{"formula": "Fr3Rb2(O2)4", "space_group": "C2/m", "property": "band gap", "method": {"name": "HSE06, without phonons or spin–orbit coupling", "program": "dft", "known_error": "In our tests HSE06 and r²SCAN disagreed on which magnets are half-metals, as on Co₂MnSi and Co₂FeSi, and we have no test of one spin's gap against measurement."}, "notes": ["HSE06 exaggerates a metal's splitting of the spins, and can make a half-metal of one that really has no such gap, or no moments.", "The calculation keeps the crystal's symmetry, so it could miss a gap that needs orbitals or charges to order, or atoms to pair.", "The remaining notes are on the crystal's structure and ground state.", "Nearly all the compounds of Fr from which the hull is built are copies of like elements' compounds, so a missing competing phase is likelier than usual.", "r²SCAN+rVV10 can give a metal moments that are too large, or that the real one lacks, and can choose the wrong order."], "caution": "The crystal's structure or ground state is in some doubt; see the notes after the results.", "values": {"band_gap_eV": 0.0, "gap_of_one_spin_eV": 4.34, "sizes_of_the_largest_moments_within_atomic_spheres_μB": {"O": 0.32}}, "structure": {"cell": {"a": 11.198, "b": 9.498, "c": 8.116, "beta": 132.05}, "sites": [["Fr", "2a", 0, 0, 0], ["Fr", "4h", 0, 0.2684, 0.5], ["Rb", "4i", 0.3363, 0, 0.9605], ["O", "4i", 0.1756, 0, 0.5079], ["O", "4i", 0.3264, 0, 0.5907], ["O", "8j", 0.1947, 0.2151, 0]], "relaxed_in": "r²SCAN+rVV10", "starting_structure": "a guess, made by putting other elements into another crystal's structure, with its cell estimated from like compounds, by learned potentials and a fit to DFT's volumes"}, "ground_state": {"method": "r²SCAN+rVV10", "program": "dft", "energy_above_hull_meV_per_atom": 44, "band_gap_eV": 0.0, "band_gap_with_spin_orbit_eV": 0.0, "magnetic_order": "ferromagnetic", "kind_of_order_is_decided_in_this_method": false}, "notes_on_the_results": {"notes": ["It is a half-metal in HSE06: the majority spin has a gap of 4.34 eV, with the Fermi level about 1.4 eV above the gap's lower edge.", "In r²SCAN+rVV10 it is a half-metal too.", "The remaining notes are on the crystal's structure and ground state.", "The magnetic order is undecided, since the lowest states are too close to rank with confidence.", "The crystal's O₂ or O₃ groups have unpaired electrons, which r²SCAN+rVV10 spreads into a band. The superoxides of K, Rb and Cs are really insulators (Kováčik et al., 2012, arXiv:1206.1423), and this crystal may well be one too."]}, "run_times": {"this_property": ["HSE06 single point with band energies (13 atoms, 60 k-points, bands at 9 k-points, spin-polarised): 46 s on 32 vCPUs (Intel Xeon)."]}}